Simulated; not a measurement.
{"formula": "Zr8Sb", "space_group": "I4/mmm", "property": "orbital make-up of the electronic states", "method": {"name": "r²SCAN, with Löwdin's projections of the states", "program": "our DFT code", "known_error": "In our tests on 61 crystals, our DFT code and VASP agreed within 0.05 eV on a centre and 1 point on a share nine times in ten, but another choice of orbitals often changes a share by 10 to 60% of itself, and typically moves a centre by 0.1 eV, or by 0.3 for an early metal's d and 0.7 for a metal's p."}, "notes": ["Our DFT code projects the states on free atoms' orbitals, made orthogonal by Löwdin's method, and our own script averages over energy, so counts and shares are approximate.", "A shell's centre is the mean energy of the middle 80% of its filled states, over all its element's atoms, and its marks are the means around their 10% and 90% points. Its count includes its share of the bonds, so a formally empty shell has one too.", "Energies are from the Fermi level, and states are counted down to −17 eV. A shell may have gaps between its marks, so its centre is a mean and needn't be a level. Weight in a distant band can pull a mark far out, and the centre too.", "Densities of states are of both spins, and are converged to about 5%, except beside narrow peaks and in dips. Those at the Fermi level are averaged over about 0.1 eV, so beside a steep edge they take in its tail.", "The rest of the states lies in shells that aren't named, such as most elements' outer s, or in no orbital, as between the atoms. Most metals' empty p shells aren't projected on, so their neighbours' counts and shares take in part of that weight.", "These states are calculated without spin–orbit coupling, which would split Sb 5p."], "structure": {"cell": {"a": 9.746, "c": 4.329}, "sites": [["Zr", "8h", 0.3342, 0.3342, 0], ["Zr", "8i", 0.3315, 0, 0], ["Sb", "2a", 0, 0, 0]], "relaxed_in": "r²SCAN", "starting_structure": "a calculated one from the Alexandria database"}, "values": {"filled_shells": {"Zr 4d": {"electrons_per_atom": 3.1, "centre_eV": -1.43, "lower_mark_eV": -3.2, "upper_mark_eV": -0.3}, "Sb 5s": {"electrons_per_atom": 1.5, "centre_eV": -10.45, "lower_mark_eV": -10.7, "upper_mark_eV": -8.0}, "Sb 5p": {"electrons_per_atom": 3.7, "centre_eV": -3.92, "lower_mark_eV": -5.0, "upper_mark_eV": -1.6}}, "states_at_the_fermi_level_per_eV_per_atom": 0.96, "mean_states_per_eV_per_atom_in_ranges_from_the_fermi_level": {"−1.5 to 0 eV": 1.12, "−0.3 to 0 eV": 0.98, "0 to 0.3 eV": 1.1, "0 to 1.5 eV": 1.06}, "shares_at_the_fermi_level_percent": {"Zr 4d": 85, "Sb 5p": 2, "the rest": 12}, "states_at_the_fermi_level_per_eV_per_atom_of_its_element": {"Zr 4d": 0.92, "Sb 5s": 0.026, "Sb 5p": 0.17}}, "ground_state": {"method": "r²SCAN", "program": "our DFT code", "energy_above_hull_meV_per_atom": 71, "magnetic_order": "none"}, "notes_on_the_results": {"notes": ["Within 1.5 eV of the Fermi level the density of states, per eV and atom and averaged over about 0.1 eV, is highest (1.54) at −0.80 eV. It stays above half of that from −2.68 to +0.97 eV, which reaches beyond those 1.5 eV. Within 1.5 eV of the Fermi level it is lowest (0.68) at +1.10 eV."]}, "run_times": {"this_property": ["Our DFT code, r²SCAN single point with density of states (9 atoms, 9×9×9 k-mesh, 17×17×17 k-mesh for the density of states): 26 s on 16 vCPUs (AMD EPYC)."]}}